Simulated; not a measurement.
{"formula": "SrYCuTe3", "space_group": "Cmcm", "property": "spin–orbit splittings at the band edges", "method": {"name": "r²SCAN with spin–orbit coupling", "program": "dft", "known_error": "In our tests on 11 semiconductors with no atom heavier than tellurium, r²SCAN's split-off energies were typically 5% under the measured ones (in Carrier and Wei, arXiv:cond-mat/0403409), while its gaps are usually too narrow, and its spin splittings have had only one test against measurement (Sakano et al., arXiv:1205.3005)."}, "notes": ["The bands, and so the gap, were made self-consistent with spin–orbit coupling, with no atom moved.", "The crystal has an inversion, which with time reversal keeps every level twofold, so no band's spins are split.", "Coordinates of k are in the reciprocal axes of the conventional cell.", "The remaining notes are on the crystal's structure and ground state.", "r²SCAN+rVV10 puts Cu's and Ag's filled d levels too high, so such a compound's gap is typically 0.6 to 1.1 eV too narrow, and can close.", "With spin–orbit coupling a gap in r²SCAN+rVV10 is usually too narrow, so it needn't be nearer the real one than the gap without."], "structure": {"cell": {"a": 4.326, "b": 14.418, "c": 11.304}, "sites": [["Sr", "4c", 0, 0.2458, 0.25], ["Y", "4a", 0, 0, 0], ["Cu", "4c", 0, 0.5297, 0.25], ["Te", "4c", 0, 0.9214, 0.25], ["Te", "8f", 0, 0.3587, 0.5659]], "relaxed_in": "r²SCAN+rVV10", "starting_structure": "a calculated one, made by putting other elements into a structure from the Materials Project or the Crystallography Open Database and relaxing it with the learned potential PET-OMat"}, "values": {"r²SCAN_gap_without_the_coupling_eV": 0.87, "r²SCAN_gap_with_the_coupling_eV": 0.66, "valence_top_at": "Γ", "conduction_bottom_at": "zone-boundary point k = (0, 1, 0)", "valence_spin_splitting_meV": 0, "valence_spin_splitting_coefficient_α_eV_Å": 0, "conduction_spin_splitting_meV": 0, "conduction_spin_splitting_coefficient_α_eV_Å": 0}, "ground_state": {"method": "r²SCAN+rVV10", "program": "dft", "energy_above_hull_meV_per_atom": 0, "magnetic_order": "none"}, "notes_on_the_results": {"notes": ["Without the coupling, the valence edge at Γ has three levels within 191 meV. With it, the second pair of levels there lies 114 meV lower than the first, and the third 665 meV lower. The closest fit to one threefold level has a split-off energy of 585 meV. That doesn't count as a value, since without the coupling another level lies 690 meV lower, and the coupling here may be strong enough to mingle the two.", "Without the coupling, the conduction edge isn't a threefold level that lies clear of the other bands, so it gets no split-off energy."]}, "run_times": {"this_property": ["r²SCAN single point, 2 runs (12 atoms): 12 s (24 k-points) and 20 s (120 k-points) on 4 vCPUs (AMD EPYC).", "r²SCAN single point with band energies (12 atoms, 80 k-points, bands at 99 k-points): 16 s on 16 vCPUs (Intel Xeon).", "r²SCAN single point with band energies (12 atoms, 80 k-points, bands at 8 k-points): 24 s on 4 vCPUs (AMD EPYC).", "r²SCAN+SOC single point with band energies (12 atoms, 81 k-points, with a search for the band edges over many further k-points): 26 s on 16 vCPUs (AMD EPYC).", "Together these used 15 vCPU-minutes."]}}